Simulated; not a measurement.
{"formula": "Ga2SbP", "space_group": "I-42d", "property": "point defect", "of": {"defect": "P on Ga's site"}, "method": {"name": "r²SCAN supercell at one k-point, searched from several starting structures in PBEsol, corrected for its size, and set against HSE06's band edges", "program": "VASP 6.6.1, with our DFT code for the band edges and the permittivity, and pydefect 0.10.1 for the correction"}, "notes": ["The remaining notes are on the crystal's structure and ground state.", "The gap in r²SCAN is typically 20 to 30% too narrow, by our tests.", "With spin–orbit coupling a gap in r²SCAN is usually too narrow, so it needn't be nearer the real one than the gap without."], "caution": "Some of these results are doubtful; see the notes after them.", "values": {"host_band_gap_eV": 1.6, "stable_charges": [2, 1, 0, -1, -2], "transition_levels": [{"charges": "+2/+1", "above_valence_band_eV": 0.41, "below_conduction_band_eV": 1.19}, {"charges": "+1/0", "above_valence_band_eV": 0.76, "below_conduction_band_eV": 0.84}, {"charges": "0/-1", "above_valence_band_eV": 1.25, "below_conduction_band_eV": 0.34}, {"charges": "-1/-2", "above_valence_band_eV": 1.37, "below_conduction_band_eV": 0.23}], "formation_energy_with_fermi_level_at_valence_band_top_eV": {"+2": 1.47, "+1": 1.88, "0": 2.64, "-1": 3.9, "-2": 5.27}, "formation_energy_with_fermi_level_in_mid_gap_eV": 2.64, "growth_for_these_energies": {"favours_the_defect": "most", "chemical_potentials_from_elements_at_0_K_eV": {"P": -0.58, "Ga": -0.47}, "in_equilibrium_with": ["the phases into which the crystal would decompose, in its place", "elemental Sb", "solid GaP from the Materials Project", "solid GaSb from the Materials Project"]}, "opposite_growth": {"chemical_potentials_from_elements_at_0_K_eV": {"P": -1.05, "Ga": 0.0}, "in_equilibrium_with": ["the phases into which the crystal would decompose, in its place", "elemental Ga", "solid GaP from the Materials Project"], "adds_to_formation_energy_eV": 0.94}, "unpaired_electrons": {"+2": 0, "+1": 1, "0": 0, "-1": 1, "-2": 0}, "capture_of_a_carrier": {"charge_before": 1, "captures": "electron", "zero_phonon_line_eV": 0.84, "relaxation_energy_eV": 0.15, "mean_phonon_energy_meV": 31, "huang_rhys_factor": null, "classical_barrier_to_nonradiative_capture_eV": 0.83, "emission_peak_if_radiative_eV": 0.69, "emission_width_at_300_K_eV": 0.22}}, "structure": {"cell": {"a": 5.795, "c": 11.494}, "sites": [["Ga", "8d", 0.2872, 0.25, 0.125], ["Sb", "4a", 0, 0, 0], ["P", "4b", 0, 0, 0.5]], "relaxed_in": "r²SCAN", "starting_structure": "a calculated one from the Alexandria database"}, "ground_state": {"method": "r²SCAN", "program": "our DFT code", "energy_above_hull_meV_per_atom": 37, "magnetic_order": "none"}, "notes_on_the_results": {"notes": ["Charges from +2 to −2 were calculated, in a supercell of 48 atoms whose images lie 10.8 Å apart. There, at one mean-value k-point, away from Γ, VASP relaxed 21 defect structures with PBEsol, and then, with r²SCAN, the best at each charge that the defect held. A relaxation stops, often at its first step in the second functional, once it is predicted to gain under 4 meV more in the first or 8 meV in the second, and that gain is counted. One that runs out of steps may have up to 50 meV left. The size correction (after Kumagai and Oba) uses a static permittivity of 14.0.", "Aligned by the mean electrostatic potential, HSE06's valence-band top lies 0.19 eV below r²SCAN's, and its conduction-band bottom 0.19 eV above r²SCAN's, whose gap is 1.21 eV with the supercell's settings. These values leave out spin–orbit coupling, which narrows the ground state's gap by 0.10 eV. Unless it is said below, a deep level stays put while those edges move, so its depth changes by that edge's shift.", "At a charge of +2, it has 2 P at 2.27 Å and 2 Sb at 2.61 Å, where Ga had 2 P at 2.38 Å and 2 Sb at 2.63 Å. At a charge of +1, with one unpaired electron and 72% of the atoms' spin on three P and one Sb, it has 2 P at 2.34 to 2.44 Å and 2 Sb at 2.64 Å, where Ga had 2 P at 2.38 Å and 2 Sb at 2.63 Å. At a charge of 0, it has 2 P at 2.25 Å and 1 Sb at 2.58 Å, where Ga had 2 P at 2.38 Å and 2 Sb at 2.63 Å (of which 1 Sb is now 3.62 Å away), and lies 1.2 Å off the site. At a charge of −1, with one unpaired electron and 50% of the atoms' spin on one P and one Sb, it has 2 P at 2.21 Å and 1 Sb at 2.78 Å, where Ga had 2 P at 2.38 Å and 2 Sb at 2.63 Å (of which 1 Sb is now 3.67 Å away), and lies 1.3 Å off the site. At a charge of −2, it has 2 P at 2.17 Å, where Ga had 2 P at 2.38 Å and 2 Sb at 2.63 Å (of which 2 Sb are now 3.09 to 3.80 Å away), and lies 1.5 Å off the site.", "These energies put the crystal 37 meV per atom above its competing phases of other formulas, so it is taken as level with them, which narrows the chemical potentials' range or fixes them.", "At a charge of +1 the defect can capture an electron from the conduction-band bottom, which frees 0.84 eV. The atoms then move, by 8.6 amu^½ Å in mass-weighted distance, and give 0.15 eV to phonons, so the emission peaks at 0.69 eV. By the forces that set off that motion, the phonons' mean energy is 31 meV, and so the Huang–Rhys factor is 4.7. That makes the band 0.16 eV wide at half its height in the cold, and 0.22 eV at 300 K. The two states' parabolas cross 0.83 eV up, which is the classical barrier to capture without light. Any error in HSE06's gap passes into these energies. Stiff modes rule the phonons' mean energy, and far softer ones the atoms' motion, so that Huang–Rhys factor can't be trusted. In our tests in GaN, this method's emission peaks were 0.15 to 0.9 eV too low.", "That near the conduction-band bottom, and at so high a charge, (−1/−2) may not lie in the gap at all, given the error of the correction for the cell's size.", "The charge −1 is stable by only 0.06 eV, which is within this method's error, so it may not be stable at all. Only the nearest neighbours are listed, so longer bonds may be left out."], "on_the_method": {"known_error": "This sort of defect wasn't checked systematically, but donors' levels deeper than 0.1 eV were 0.4 eV from measured ones on average, and anion vacancies' 0.6 eV; formation energies were 0.5 eV off for Schottky and Frenkel pairs, nearly all in halides, and a like calculation of neutral oxygen vacancies was 0.8 eV off."}}, "run_times": {"this_property": ["Our DFT code, r²SCAN single point (8 atoms, 75 k-points): 10 s on 4 vCPUs (Intel Xeon Platinum 8259CL).", "Our DFT code, HSE06 single point with band energies (8 atoms, 75 k-points, bands at 3 k-points): 62 s on 16 vCPUs (Intel Xeon).", "Our DFT code, r²SCAN single point with band energies (8 atoms, 5×5×5 k-mesh, bands at 4 k-points): 13 s on 4 vCPUs (Intel Xeon Platinum 8259CL).", "Our DFT code, r²SCAN DFPT Γ-point phonons, permittivity and Born charges with their ground state (8 atoms, 147 k-points, 9×9×9 k-mesh for the density and further k-points of its own for the field's response): 66 s on 16 vCPUs (AMD EPYC).", "pydefect, finite-size charge corrections, 21 runs: 2 to 3 s each on 4 vCPUs, summing to 46 s.", "Its runs, timed or not, include those on the perfect crystal, and any on an element, but not those behind its hull of competing phases."]}}